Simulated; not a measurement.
{"material": "Ti in Au", "family": "solutes and stacking faults in silver and gold", "design": {"metal": "Au", "solute": "Ti"}, "subject": "A solute's effect on the intrinsic stacking fault of an fcc metal", "method": "The DFT code: r²SCAN with PAW at 420 eV and Gaussian smearing of 0.2 eV, extrapolated to none. Periodic stacks of six close-packed layers of four atoms, with and without an intrinsic fault, have their atoms relaxed in a fixed cell, on a mesh of 15×15×5 k-points, or 17×17×6 in Cu. A solute's volume comes from the stress in a cube of 108 atoms, which the learned potential PET-OMat relaxes first. It has 6×6×6 k-points, or 3×3×3 where a solute off centre leaves too little symmetry, which moved three solutes' volumes by 0.3 to 0.8 Å³. Solutes from Ti to Co, Nb to Ru and Ta to Os are given a starting spin. If PET-OMat finds that a rattle lowers any stack with the solute, all four start from its rattled minima. Those stacks, and the ones with spin in Ag or Au, have 11×11×4 k-points, or 13×13×5 in Cu.", "check_against_measurements": {"summary": "Six pure metals' faults were compared with the medians of electron microscopy's values (among them Cockayne 1971, Stobbs 1971, Jenkins 1972, Carter 1977, Mills 1989 and Balk 2001), and the ratio between two of them was about 30% off. Five solutes' slopes were 1.6 mJ/m² off for each at.%, against 2.7 for predicting no change: Sn in Ag (Ruff 1967), and in Cu, where ours were all steeper, Al (Carter 1977 and others), Mn (Phil. Mag. A 56, 161, 1987), Zn (Howie 1961) and Ge (J. Phys. Soc. Japan 18 Suppl. II, 118, 1963), the last two being single alloys of 8 to 10 at.% that we set against other studies' pure Cu. A sixth, Mg in Al (Kritzinger 1967), whose measured change is within its own error, was missed by 36. Those slopes took the pure metal as the zero. After tests in thicker stacks the third layer replaced it, and the same five are then 0.95 mJ/m² off, which is no fresh test. Differences between solutes were tested only within Cu, while nothing checks a solute in Au or the added volume.", "properties": {"slope of the stacking-fault energy": {"bar": "missed, with an error of 1.6 mJ/m² on five solutes in Cu and Ag, which is just at the bar and beats the 2.7 of predicting no change, though counting an imprecise measurement in Al would make both about 15, and the slope's zero has since been changed", "least_change_taken_as_resolved": "2.4 mJ/m² per at.%"}}}, "limits": "All is at 0 K. The solute takes the place of a metal atom and lies at random, so it doesn't gather at the fault, and whether it would dissolve or precipitate isn't tested. Each solute has six images of itself two bond lengths away in its layer, with their spins parallel. The third layer is the slope's zero, which leaves out whatever the solute does from afar, as by swelling the lattice. For six solutes in Cu, five of them picked since their third layer lay far from the pure metal's value, stacks of twelve layers gave slopes within 1.0 mJ/m² of these with their own farthest layer as the zero, and within 2.6 with the pure metal as the zero. All four slopes that were checked in Cu were 0.4 to 1.2 mJ/m² too negative, so the sign of a slope smaller than that is unsure. A solute with spin starts from one state in each cell, and no lower one is sought. In the DFT code, another start lowered the unrelaxed stack with the solute beside the fault by 0.04 to 0.06 eV for Ti in Ag, by 0.02 for V in Au, and by under 0.01 for six other pairs. There 0.01 eV is 0.4 mJ/m² in the slope, so the sign of Ti's in Ag is unsure.", "values": [{"property": "volume that one dissolved atom adds", "value": -1.593, "unit": "Å³"}, {"property": "stacking-fault energy of the pure metal", "value": 32.428, "unit": "mJ/m²"}, {"property": "slope of the stacking-fault energy", "value": 2.004, "unit": "mJ/m² per at.%"}], "report": "Au is fcc here, with a = 4.124 Å and a bulk modulus of 153 GPa.\nIn the grain, Ti (in place of one Au, 12 neighbours at 2.87 Å and the next at 4.15) changes the volume by -1.59 Å³, or -9% of one Au atom's. The learned potential PET-OMat relaxed that cell, and r²SCAN's forces on it were too small to ask for a further step.\nAt 0 K, the intrinsic stacking fault of pure Au costs 32.4 mJ/m². With Ti as a quarter of the first, second or third layer from the fault, it costs 52.8, 29.6 or 28.6. In so thin a stack the solute's images can shift all three alike, so the third is taken as the zero. A random solution has the first two's differences from it on both sides of the fault, so each at.% changes the fault's energy by +2.00 mJ/m².\nTi started with a spin, and keeps 1.2 µB with no fault, and 1.2, 1.2 and 1.1 µB with one.", "cells": [{"cell": "clean grain", "dft_version": "0.2.0", "k_mesh": [6, 6, 6], "energy_eV": -1421658.4147126144, "stress_GPa": [[-0.0061, 0.0, 0.0], [0.0, -0.0061, 0.0], [0.0, 0.0, -0.0061]], "total_site_moment_bohr_magnetons": 0.0, "start_made_by": "the ideal lattice", "start_angstrom": {"symbols": ["Au", "Au", "Au", "Au", "Au", "Au", "Au", "Au", "Au", "Au", "Au", "Au", "Au", "Au", "Au", "Au", "Au", "Au", "Au", "Au", "Au", "Au", "Au", "Au", "Au", "Au", "Au", "Au", "Au", "Au", "Au", "Au", "Au", "Au", "Au", "Au", "Au", "Au", "Au", "Au", "Au", "Au", "Au", "Au", "Au", "Au", "Au", "Au", "Au", "Au", "Au", "Au", "Au", "Au", "Au", "Au", "Au", "Au", "Au", "Au", "Au", "Au", "Au", "Au", "Au", "Au", "Au", "Au", "Au", "Au", "Au", "Au", "Au", "Au", "Au", "Au", "Au", "Au", "Au", "Au", "Au", "Au", "Au", "Au", "Au", "Au", "Au", "Au", "Au", "Au", "Au", "Au", "Au", "Au", "Au", "Au", "Au", "Au", "Au", "Au", "Au", "Au", "Au", "Au", "Au", "Au", "Au", "Au"], "cell": [[12.3729, 0.0, 0.0], [0.0, 12.3729, 0.0], [0.0, 0.0, 12.3729]], "positions": [[0.0, 0.0, 0.0], [0.0, 2.06215, 2.06215], [2.06215, 0.0, 2.06215], [2.06215, 2.06215, 0.0], [0.0, 0.0, 4.1243], [0.0, 2.06215, 6.18645], [2.06215, 0.0, 6.18645], [2.06215, 2.06215, 4.1243], [0.0, 0.0, 8.2486], [0.0, 2.06215, 10.31075], [2.06215, 0.0, 10.31075], [2.06215, 2.06215, 8.2486], [0.0, 4.1243, 0.0], [0.0, 6.18645, 2.06215], [2.06215, 4.1243, 2.06215], [2.06215, 6.18645, 0.0], [0.0, 4.1243, 4.1243], [0.0, 6.18645, 6.18645], [2.06215, 4.1243, 6.18645], [2.06215, 6.18645, 4.1243], [0.0, 4.1243, 8.2486], [0.0, 6.18645, 10.31075], [2.06215, 4.1243, 10.31075], [2.06215, 6.18645, 8.2486], [0.0, 8.2486, 0.0], [0.0, 10.31075, 2.06215], [2.06215, 8.2486, 2.06215], [2.06215, 10.31075, 0.0], [0.0, 8.2486, 4.1243], [0.0, 10.31075, 6.18645], [2.06215, 8.2486, 6.18645], [2.06215, 10.31075, 4.1243], [0.0, 8.2486, 8.2486], [0.0, 10.31075, 10.31075], [2.06215, 8.2486, 10.31075], [2.06215, 10.31075, 8.2486], [4.1243, 0.0, 0.0], [4.1243, 2.06215, 2.06215], [6.18645, 0.0, 2.06215], [6.18645, 2.06215, 0.0], [4.1243, 0.0, 4.1243], [4.1243, 2.06215, 6.18645], [6.18645, 0.0, 6.18645], [6.18645, 2.06215, 4.1243], [4.1243, 0.0, 8.2486], [4.1243, 2.06215, 10.31075], [6.18645, 0.0, 10.31075], [6.18645, 2.06215, 8.2486], [4.1243, 4.1243, 0.0], [4.1243, 6.18645, 2.06215], [6.18645, 4.1243, 2.06215], [6.18645, 6.18645, 0.0], [4.1243, 4.1243, 4.1243], [4.1243, 6.18645, 6.18645], [6.18645, 4.1243, 6.18645], [6.18645, 6.18645, 4.1243], [4.1243, 4.1243, 8.2486], [4.1243, 6.18645, 10.31075], [6.18645, 4.1243, 10.31075], [6.18645, 6.18645, 8.2486], [4.1243, 8.2486, 0.0], [4.1243, 10.31075, 2.06215], [6.18645, 8.2486, 2.06215], [6.18645, 10.31075, 0.0], [4.1243, 8.2486, 4.1243], [4.1243, 10.31075, 6.18645], [6.18645, 8.2486, 6.18645], [6.18645, 10.31075, 4.1243], [4.1243, 8.2486, 8.2486], [4.1243, 10.31075, 10.31075], [6.18645, 8.2486, 10.31075], [6.18645, 10.31075, 8.2486], [8.2486, 0.0, 0.0], [8.2486, 2.06215, 2.06215], [10.31075, 0.0, 2.06215], [10.31075, 2.06215, 0.0], [8.2486, 0.0, 4.1243], [8.2486, 2.06215, 6.18645], [10.31075, 0.0, 6.18645], [10.31075, 2.06215, 4.1243], [8.2486, 0.0, 8.2486], [8.2486, 2.06215, 10.31075], [10.31075, 0.0, 10.31075], [10.31075, 2.06215, 8.2486], [8.2486, 4.1243, 0.0], [8.2486, 6.18645, 2.06215], [10.31075, 4.1243, 2.06215], [10.31075, 6.18645, 0.0], [8.2486, 4.1243, 4.1243], [8.2486, 6.18645, 6.18645], [10.31075, 4.1243, 6.18645], [10.31075, 6.18645, 4.1243], [8.2486, 4.1243, 8.2486], [8.2486, 6.18645, 10.31075], [10.31075, 4.1243, 10.31075], [10.31075, 6.18645, 8.2486], [8.2486, 8.2486, 0.0], [8.2486, 10.31075, 2.06215], [10.31075, 8.2486, 2.06215], [10.31075, 10.31075, 0.0], [8.2486, 8.2486, 4.1243], [8.2486, 10.31075, 6.18645], [10.31075, 8.2486, 6.18645], [10.31075, 10.31075, 4.1243], [8.2486, 8.2486, 8.2486], [8.2486, 10.31075, 10.31075], [10.31075, 8.2486, 10.31075], [10.31075, 10.31075, 8.2486]]}, "relaxed_by_dft_angstrom": {"symbols": ["Au", "Au", "Au", "Au", "Au", "Au", "Au", "Au", "Au", "Au", "Au", "Au", "Au", "Au", "Au", "Au", "Au", "Au", "Au", "Au", "Au", "Au", "Au", "Au", "Au", "Au", "Au", "Au", "Au", "Au", "Au", "Au", "Au", "Au", "Au", "Au", "Au", "Au", "Au", "Au", "Au", "Au", "Au", "Au", "Au", "Au", "Au", "Au", "Au", "Au", "Au", "Au", "Au", "Au", "Au", "Au", "Au", "Au", "Au", "Au", "Au", "Au", "Au", "Au", "Au", "Au", "Au", "Au", "Au", "Au", "Au", "Au", "Au", "Au", "Au", "Au", "Au", "Au", "Au", "Au", "Au", "Au", "Au", "Au", "Au", "Au", "Au", "Au", "Au", "Au", "Au", "Au", "Au", "Au", "Au", "Au", "Au", "Au", "Au", "Au", "Au", "Au", "Au", "Au", "Au", "Au", "Au", "Au"], "cell": [[12.3729, 0.0, 0.0], [0.0, 12.3729, 0.0], [0.0, 0.0, 12.3729]], "positions": [[0.0, 0.0, 0.0], [0.0, 2.06215, 2.06215], [2.06215, 0.0, 2.06215], [2.06215, 2.06215, 0.0], [0.0, 0.0, 4.1243], [0.0, 2.06215, 6.18645], [2.06215, 0.0, 6.18645], [2.06215, 2.06215, 4.1243], [0.0, 0.0, 8.2486], [0.0, 2.06215, 10.31075], [2.06215, 0.0, 10.31075], [2.06215, 2.06215, 8.2486], [0.0, 4.1243, 0.0], [0.0, 6.18645, 2.06215], [2.06215, 4.1243, 2.06215], [2.06215, 6.18645, 0.0], [0.0, 4.1243, 4.1243], [0.0, 6.18645, 6.18645], [2.06215, 4.1243, 6.18645], [2.06215, 6.18645, 4.1243], [0.0, 4.1243, 8.2486], [0.0, 6.18645, 10.31075], [2.06215, 4.1243, 10.31075], [2.06215, 6.18645, 8.2486], [0.0, 8.2486, 0.0], [0.0, 10.31075, 2.06215], [2.06215, 8.2486, 2.06215], [2.06215, 10.31075, 0.0], [0.0, 8.2486, 4.1243], [0.0, 10.31075, 6.18645], [2.06215, 8.2486, 6.18645], [2.06215, 10.31075, 4.1243], [0.0, 8.2486, 8.2486], [0.0, 10.31075, 10.31075], [2.06215, 8.2486, 10.31075], [2.06215, 10.31075, 8.2486], [4.1243, 0.0, 0.0], [4.1243, 2.06215, 2.06215], [6.18645, 0.0, 2.06215], [6.18645, 2.06215, 0.0], [4.1243, 0.0, 4.1243], [4.1243, 2.06215, 6.18645], [6.18645, 0.0, 6.18645], [6.18645, 2.06215, 4.1243], [4.1243, 0.0, 8.2486], [4.1243, 2.06215, 10.31075], [6.18645, 0.0, 10.31075], [6.18645, 2.06215, 8.2486], [4.1243, 4.1243, 0.0], [4.1243, 6.18645, 2.06215], [6.18645, 4.1243, 2.06215], [6.18645, 6.18645, 0.0], [4.1243, 4.1243, 4.1243], [4.1243, 6.18645, 6.18645], [6.18645, 4.1243, 6.18645], [6.18645, 6.18645, 4.1243], [4.1243, 4.1243, 8.2486], [4.1243, 6.18645, 10.31075], [6.18645, 4.1243, 10.31075], [6.18645, 6.18645, 8.2486], [4.1243, 8.2486, 0.0], [4.1243, 10.31075, 2.06215], [6.18645, 8.2486, 2.06215], [6.18645, 10.31075, 0.0], [4.1243, 8.2486, 4.1243], [4.1243, 10.31075, 6.18645], [6.18645, 8.2486, 6.18645], [6.18645, 10.31075, 4.1243], [4.1243, 8.2486, 8.2486], [4.1243, 10.31075, 10.31075], [6.18645, 8.2486, 10.31075], [6.18645, 10.31075, 8.2486], [8.2486, 0.0, 0.0], [8.2486, 2.06215, 2.06215], [10.31075, 0.0, 2.06215], [10.31075, 2.06215, 0.0], [8.2486, 0.0, 4.1243], [8.2486, 2.06215, 6.18645], [10.31075, 0.0, 6.18645], [10.31075, 2.06215, 4.1243], [8.2486, 0.0, 8.2486], [8.2486, 2.06215, 10.31075], [10.31075, 0.0, 10.31075], [10.31075, 2.06215, 8.2486], [8.2486, 4.1243, 0.0], [8.2486, 6.18645, 2.06215], [10.31075, 4.1243, 2.06215], [10.31075, 6.18645, 0.0], [8.2486, 4.1243, 4.1243], [8.2486, 6.18645, 6.18645], [10.31075, 4.1243, 6.18645], [10.31075, 6.18645, 4.1243], [8.2486, 4.1243, 8.2486], [8.2486, 6.18645, 10.31075], [10.31075, 4.1243, 10.31075], [10.31075, 6.18645, 8.2486], [8.2486, 8.2486, 0.0], [8.2486, 10.31075, 2.06215], [10.31075, 8.2486, 2.06215], [10.31075, 10.31075, 0.0], [8.2486, 8.2486, 4.1243], [8.2486, 10.31075, 6.18645], [10.31075, 8.2486, 6.18645], [10.31075, 10.31075, 4.1243], [8.2486, 8.2486, 8.2486], [8.2486, 10.31075, 10.31075], [10.31075, 8.2486, 10.31075], [10.31075, 10.31075, 8.2486]]}}, {"cell": "grain with one Ti", "site": "in place of one Au, 12 neighbours at 2.87 Å and the next at 4.15", "energy_from_the_grain_eV": 0.0, "dft_version": "0.2.0", "k_mesh": [6, 6, 6], "energy_eV": -1411000.3004540822, "stress_GPa": [[0.1224, -0.0, -0.0], [-0.0, 0.1224, -0.0], [-0.0, -0.0, 0.1224]], "total_site_moment_bohr_magnetons": 0.0, "start_made_by": "relaxation in the learned potential PET-OMat", "start_angstrom": {"symbols": ["Ti", "Au", "Au", "Au", "Au", "Au", "Au", "Au", "Au", "Au", "Au", "Au", "Au", "Au", "Au", "Au", "Au", "Au", "Au", "Au", "Au", "Au", "Au", "Au", "Au", "Au", "Au", "Au", "Au", "Au", "Au", "Au", "Au", "Au", "Au", "Au", "Au", "Au", "Au", "Au", "Au", "Au", "Au", "Au", "Au", "Au", "Au", "Au", "Au", "Au", "Au", "Au", "Au", "Au", "Au", "Au", "Au", "Au", "Au", "Au", "Au", "Au", "Au", "Au", "Au", "Au", "Au", "Au", "Au", "Au", "Au", "Au", "Au", "Au", "Au", "Au", "Au", "Au", "Au", "Au", "Au", "Au", "Au", "Au", "Au", "Au", "Au", "Au", "Au", "Au", "Au", "Au", "Au", "Au", "Au", "Au", "Au", "Au", "Au", "Au", "Au", "Au", "Au", "Au", "Au", "Au", "Au", "Au"], "cell": [[12.3729, 0.0, 0.0], [0.0, 12.3729, 0.0], [0.0, 0.0, 12.3729]], "positions": [[0.001141, 0.002503, 0.005775], [0.001141, 2.028565, 2.031837], [2.027204, 0.002503, 2.031837], [2.027204, 2.028565, 0.005775], [0.001141, 0.002503, 4.158667], [0.001141, 2.074601, 6.192225], [2.073239, 0.002503, 6.192225], [2.059094, 2.060455, 4.122506], [0.001141, 0.002503, 8.225783], [0.001141, 2.028565, 10.352613], [2.027204, 0.002503, 10.352613], [2.059094, 2.060455, 8.261944], [0.001141, 4.155395, 0.005775], [0.001141, 6.188953, 2.077873], [2.059094, 4.119234, 2.063727], [2.073239, 6.188953, 0.005775], [0.001141, 4.123179, 4.126451], [0.001141, 6.188953, 6.192225], [2.064438, 4.126603, 6.192225], [2.064438, 6.188953, 4.129875], [0.001141, 4.123179, 8.257999], [0.001141, 6.188953, 10.306577], [2.059094, 4.119234, 10.320723], [2.064438, 6.188953, 8.254575], [0.001141, 8.222511, 0.005775], [0.001141, 10.349341, 2.031837], [2.059094, 8.258672, 2.063727], [2.027204, 10.349341, 0.005775], [0.001141, 8.254727, 4.126451], [0.001141, 10.303305, 6.192225], [2.064438, 8.251303, 6.192225], [2.059094, 10.317451, 4.122506], [0.001141, 8.254727, 8.257999], [0.001141, 10.349341, 10.352613], [2.059094, 8.258672, 10.320723], [2.059094, 10.317451, 8.261944], [4.154033, 0.002503, 0.005775], [4.117872, 2.060455, 2.063727], [6.187591, 0.002503, 2.077873], [6.187591, 2.074601, 0.005775], [4.121817, 0.002503, 4.126451], [4.125242, 2.0658, 6.192225], [6.187591, 0.002503, 6.192225], [6.187591, 2.0658, 4.129875], [4.121817, 0.002503, 8.257999], [4.117872, 2.060455, 10.320723], [6.187591, 0.002503, 10.306577], [6.187591, 2.0658, 8.254575], [4.121817, 4.123179, 0.005775], [4.125242, 6.188953, 2.069072], [6.187591, 4.126603, 2.069072], [6.187591, 6.188953, 0.005775], [4.122637, 4.123999, 4.127271], [4.125629, 6.188953, 6.192225], [6.187591, 4.12699, 6.192225], [6.187591, 6.188953, 4.130263], [4.122637, 4.123999, 8.257179], [4.125242, 6.188953, 10.315378], [6.187591, 4.126603, 10.315378], [6.187591, 6.188953, 8.254188], [4.121817, 8.254727, 0.005775], [4.117872, 10.317451, 2.063727], [6.187591, 8.251303, 2.069072], [6.187591, 10.303305, 0.005775], [4.122637, 8.253907, 4.127271], [4.125242, 10.312106, 6.192225], [6.187591, 8.250916, 6.192225], [6.187591, 10.312106, 4.129875], [4.122637, 8.253907, 8.257179], [4.117872, 10.317451, 10.320723], [6.187591, 8.251303, 10.315378], [6.187591, 10.312106, 8.254575], [8.22115, 0.002503, 0.005775], [8.25731, 2.060455, 2.063727], [10.347979, 0.002503, 2.031837], [10.347979, 2.028565, 0.005775], [8.253366, 0.002503, 4.126451], [8.249941, 2.0658, 6.192225], [10.301944, 0.002503, 6.192225], [10.316089, 2.060455, 4.122506], [8.253366, 0.002503, 8.257999], [8.25731, 2.060455, 10.320723], [10.347979, 0.002503, 10.352613], [10.316089, 2.060455, 8.261944], [8.253366, 4.123179, 0.005775], [8.249941, 6.188953, 2.069072], [10.316089, 4.119234, 2.063727], [10.301944, 6.188953, 0.005775], [8.252546, 4.123999, 4.127271], [8.249554, 6.188953, 6.192225], [10.310744, 4.126603, 6.192225], [10.310744, 6.188953, 4.129875], [8.252546, 4.123999, 8.257179], [8.249941, 6.188953, 10.315378], [10.316089, 4.119234, 10.320723], [10.310744, 6.188953, 8.254575], [8.253366, 8.254727, 0.005775], [8.25731, 10.317451, 2.063727], [10.316089, 8.258672, 2.063727], [10.347979, 10.349341, 0.005775], [8.252546, 8.253907, 4.127271], [8.249941, 10.312106, 6.192225], [10.310744, 8.251303, 6.192225], [10.316089, 10.317451, 4.122506], [8.252546, 8.253907, 8.257179], [8.25731, 10.317451, 10.320723], [10.316089, 8.258672, 10.320723], [10.316089, 10.317451, 8.261944]]}, "relaxed_by_dft_angstrom": {"symbols": ["Ti", "Au", "Au", "Au", "Au", "Au", "Au", "Au", "Au", "Au", "Au", "Au", "Au", "Au", "Au", "Au", "Au", "Au", "Au", "Au", "Au", "Au", "Au", "Au", "Au", "Au", "Au", "Au", "Au", "Au", "Au", "Au", "Au", "Au", "Au", "Au", "Au", "Au", "Au", "Au", "Au", "Au", "Au", "Au", "Au", "Au", "Au", "Au", "Au", "Au", "Au", "Au", "Au", "Au", "Au", "Au", "Au", "Au", "Au", "Au", "Au", "Au", "Au", "Au", "Au", "Au", "Au", "Au", "Au", "Au", "Au", "Au", "Au", "Au", "Au", "Au", "Au", "Au", "Au", "Au", "Au", "Au", "Au", "Au", "Au", "Au", "Au", "Au", "Au", "Au", "Au", "Au", "Au", "Au", "Au", "Au", "Au", "Au", "Au", "Au", "Au", "Au", "Au", "Au", "Au", "Au", "Au", "Au"], "cell": [[12.3729, 0.0, 0.0], [0.0, 12.3729, 0.0], [0.0, 0.0, 12.3729]], "positions": [[0.001141, 0.002503, 0.005775], [0.001141, 2.028565, 2.031837], [2.027203, 0.002503, 2.031837], [2.027203, 2.028565, 0.005775], [0.001141, 0.002503, 4.158667], [0.001141, 2.074601, 6.192225], [2.073239, 0.002503, 6.192225], [2.059093, 2.060455, 4.122506], [0.001141, 0.002503, 8.225783], [0.001141, 2.028565, 10.352613], [2.027203, 0.002503, 10.352613], [2.059093, 2.060455, 8.261944], [0.001141, 4.155395, 0.005775], [0.001141, 6.188953, 2.077873], [2.059093, 4.119234, 2.063727], [2.073239, 6.188953, 0.005775], [0.001141, 4.123179, 4.126451], [0.001141, 6.188953, 6.192225], [2.064438, 4.126603, 6.192225], [2.064438, 6.188953, 4.129875], [0.001141, 4.123179, 8.257999], [0.001141, 6.188953, 10.306577], [2.059093, 4.119234, 10.320723], [2.064438, 6.188953, 8.254575], [0.001141, 8.222511, 0.005775], [0.001141, 10.349341, 2.031837], [2.059093, 8.258672, 2.063727], [2.027203, 10.349341, 0.005775], [0.001141, 8.254727, 4.126451], [0.001141, 10.303305, 6.192225], [2.064438, 8.251303, 6.192225], [2.059093, 10.317451, 4.122506], [0.001141, 8.254727, 8.257999], [0.001141, 10.349341, 10.352613], [2.059093, 8.258672, 10.320723], [2.059093, 10.317451, 8.261944], [4.154033, 0.002503, 0.005775], [4.117872, 2.060455, 2.063727], [6.187591, 0.002503, 2.077873], [6.187591, 2.074601, 0.005775], [4.121817, 0.002503, 4.126451], [4.125241, 2.0658, 6.192225], [6.187591, 0.002503, 6.192225], [6.187591, 2.0658, 4.129875], [4.121817, 0.002503, 8.257999], [4.117872, 2.060455, 10.320723], [6.187591, 0.002503, 10.306577], [6.187591, 2.0658, 8.254575], [4.121817, 4.123179, 0.005775], [4.125241, 6.188953, 2.069072], [6.187591, 4.126603, 2.069072], [6.187591, 6.188953, 0.005775], [4.122637, 4.123999, 4.127271], [4.125629, 6.188953, 6.192225], [6.187591, 4.12699, 6.192225], [6.187591, 6.188953, 4.130262], [4.122637, 4.123999, 8.257179], [4.125241, 6.188953, 10.315378], [6.187591, 4.126603, 10.315378], [6.187591, 6.188953, 8.254188], [4.121817, 8.254727, 0.005775], [4.117872, 10.317451, 2.063727], [6.187591, 8.251303, 2.069072], [6.187591, 10.303305, 0.005775], [4.122637, 8.253907, 4.127271], [4.125241, 10.312106, 6.192225], [6.187591, 8.250916, 6.192225], [6.187591, 10.312106, 4.129875], [4.122637, 8.253907, 8.257179], [4.117872, 10.317451, 10.320723], [6.187591, 8.251303, 10.315378], [6.187591, 10.312106, 8.254575], [8.221149, 0.002503, 0.005775], [8.25731, 2.060455, 2.063727], [10.347979, 0.002503, 2.031837], [10.347979, 2.028565, 0.005775], [8.253365, 0.002503, 4.126451], [8.249941, 2.0658, 6.192225], [10.301943, 0.002503, 6.192225], [10.316089, 2.060455, 4.122506], [8.253365, 0.002503, 8.257999], [8.25731, 2.060455, 10.320723], [10.347979, 0.002503, 10.352613], [10.316089, 2.060455, 8.261944], [8.253365, 4.123179, 0.005775], [8.249941, 6.188953, 2.069072], [10.316089, 4.119234, 2.063727], [10.301943, 6.188953, 0.005775], [8.252545, 4.123999, 4.127271], [8.249554, 6.188953, 6.192225], [10.310744, 4.126603, 6.192225], [10.310744, 6.188953, 4.129875], [8.252545, 4.123999, 8.257179], [8.249941, 6.188953, 10.315378], [10.316089, 4.119234, 10.320723], [10.310744, 6.188953, 8.254575], [8.253365, 8.254727, 0.005775], [8.25731, 10.317451, 2.063727], [10.316089, 8.258672, 2.063727], [10.347979, 10.349341, 0.005775], [8.252545, 8.253907, 4.127271], [8.249941, 10.312106, 6.192225], [10.310744, 8.251303, 6.192225], [10.316089, 10.317451, 4.122506], [8.252545, 8.253907, 8.257179], [8.25731, 10.317451, 10.320723], [10.316089, 8.258672, 10.320723], [10.316089, 10.317451, 8.261944]]}}, {"cell": "close-packed stack, pure, with no fault", "dft_version": "0.2.0", "k_mesh": [15, 15, 5], "energy_eV": -315924.10330173257, "stress_GPa": [[-0.015, 0.0, -0.0], [0.0, -0.015, -0.0], [-0.0, -0.0, -0.097]], "total_site_moment_bohr_magnetons": 0.0, "start_made_by": "the ideal lattice", "start_angstrom": {"symbols": ["Au", "Au", "Au", "Au", "Au", "Au", "Au", "Au", "Au", "Au", "Au", "Au", "Au", "Au", "Au", "Au", "Au", "Au", "Au", "Au", "Au", "Au", "Au", "Au"], "cell": [[5.832217, -0.0, -0.0], [2.916108, 5.050848, -0.0], [0.0, -0.0, 14.285955]], "positions": [[0.0, 0.0, 0.0], [1.458054, 2.525424, -0.0], [2.916108, -0.0, -0.0], [4.374163, 2.525424, -0.0], [1.458054, 0.841808, 2.380993], [2.916108, 3.367232, 2.380993], [4.374163, 0.841808, 2.380993], [5.832217, 3.367232, 2.380993], [2.916108, 1.683616, 4.761985], [4.374163, 4.20904, 4.761985], [5.832217, 1.683616, 4.761985], [7.290271, 4.20904, 4.761985], [4.374163, 2.525424, 7.142978], [2.916108, -0.0, 7.142978], [1.458054, 2.525424, 7.142978], [-0.0, -0.0, 7.142978], [5.832217, 3.367232, 9.52397], [4.374163, 0.841808, 9.52397], [2.916108, 3.367232, 9.52397], [1.458054, 0.841808, 9.52397], [7.290271, 4.20904, 11.904963], [5.832217, 1.683616, 11.904963], [4.374163, 4.20904, 11.904963], [2.916108, 1.683616, 11.904963]]}, "relaxed_by_dft_angstrom": {"symbols": ["Au", "Au", "Au", "Au", "Au", "Au", "Au", "Au", "Au", "Au", "Au", "Au", "Au", "Au", "Au", "Au", "Au", "Au", "Au", "Au", "Au", "Au", "Au", "Au"], "cell": [[5.832217, 0.0, 0.0], [2.916108, 5.050848, 0.0], [0.0, 0.0, 14.285955]], "positions": [[0.0, 0.0, 0.0], [1.458054, 2.525424, 0.0], [2.916109, 0.0, 0.0], [4.374163, 2.525424, 0.0], [1.458054, 0.841808, 2.380993], [2.916108, 3.367232, 2.380993], [4.374163, 0.841808, 2.380993], [5.832217, 3.367232, 2.380993], [2.916108, 1.683616, 4.761985], [4.374162, 4.20904, 4.761985], [5.832217, 1.683616, 4.761985], [7.290271, 4.20904, 4.761985], [4.374163, 2.525424, 7.142978], [2.916109, 0.0, 7.142978], [1.458054, 2.525424, 7.142978], [0.0, 0.0, 7.142978], [5.832217, 3.367232, 9.52397], [4.374163, 0.841808, 9.52397], [2.916108, 3.367232, 9.52397], [1.458054, 0.841808, 9.52397], [7.290271, 4.20904, 11.904963], [5.832217, 1.683616, 11.904963], [4.374162, 4.20904, 11.904963], [2.916108, 1.683616, 11.904963]]}}, {"cell": "close-packed stack, pure, with a fault", "dft_version": "0.2.0", "k_mesh": [15, 15, 5], "energy_eV": -315924.04367956345, "stress_GPa": [[0.1428, 0.0055, 0.0061], [0.0055, 0.1492, -0.0035], [0.0061, -0.0035, -0.6227]], "total_site_moment_bohr_magnetons": 0.0, "start_made_by": "the ideal lattice", "start_angstrom": {"symbols": ["Au", "Au", "Au", "Au", "Au", "Au", "Au", "Au", "Au", "Au", "Au", "Au", "Au", "Au", "Au", "Au", "Au", "Au", "Au", "Au", "Au", "Au", "Au", "Au"], "cell": [[5.832217, -0.0, -0.0], [2.916108, 5.050848, -0.0], [-1.458054, 0.841808, 14.285955]], "positions": [[0.0, 0.0, 0.0], [1.458054, 2.525424, -0.0], [2.916108, -0.0, -0.0], [4.374163, 2.525424, -0.0], [1.458054, 0.841808, 2.380993], [2.916108, 3.367232, 2.380993], [4.374163, 0.841808, 2.380993], [5.832217, 3.367232, 2.380993], [2.916108, 1.683616, 4.761985], [4.374163, 4.20904, 4.761985], [5.832217, 1.683616, 4.761985], [7.290271, 4.20904, 4.761985], [4.374163, 2.525424, 7.142978], [5.832217, 5.050848, 7.142978], [1.458054, 2.525424, 7.142978], [2.916108, 5.050848, 7.142978], [5.832217, 3.367232, 9.52397], [4.374163, 0.841808, 9.52397], [2.916108, 3.367232, 9.52397], [1.458054, 0.841808, 9.52397], [1.458054, 4.20904, 11.904963], [0.0, 1.683616, 11.904963], [4.374163, 4.20904, 11.904963], [2.916108, 1.683616, 11.904963]]}, "relaxed_by_dft_angstrom": {"symbols": ["Au", "Au", "Au", "Au", "Au", "Au", "Au", "Au", "Au", "Au", "Au", "Au", "Au", "Au", "Au", "Au", "Au", "Au", "Au", "Au", "Au", "Au", "Au", "Au"], "cell": [[5.832217, 0.0, 0.0], [2.916108, 5.050848, 0.0], [-1.458054, 0.841808, 14.285955]], "positions": [[-7.6e-05, 4.4e-05, 0.008715], [1.457978, 2.525468, 0.008715], [2.916033, 4.4e-05, 0.008715], [4.374087, 2.525468, 0.008715], [1.45807, 0.841799, 2.394103], [2.916124, 3.367223, 2.394103], [4.374178, 0.841799, 2.394103], [5.832232, 3.367223, 2.394103], [2.916099, 1.683621, 4.766628], [4.374153, 4.209045, 4.766628], [5.832208, 1.683621, 4.766628], [7.290262, 4.209045, 4.766628], [4.374172, 2.525419, 7.138335], [5.832226, 5.050843, 7.138335], [1.458063, 2.525419, 7.138335], [2.916117, 5.050843, 7.138335], [5.832201, 3.367241, 9.51086], [4.374147, 0.841817, 9.51086], [2.916093, 3.367241, 9.51086], [1.458039, 0.841817, 9.51086], [1.45813, 4.208996, 11.896248], [7.6e-05, 1.683572, 11.896248], [4.374238, 4.208996, 11.896248], [2.916184, 1.683572, 11.896248]]}}, {"cell": "close-packed stack, one Ti, with no fault", "dft_version": "0.2.0", "k_mesh": [11, 11, 4], "energy_eV": -305265.66703862, "stress_GPa": [[-0.4689, 0.0, 0.0], [0.0, -0.4689, 0.0], [0.0, 0.0, -0.3269]], "total_site_moment_bohr_magnetons": 1.49, "start_made_by": "the ideal lattice", "start_angstrom": {"symbols": ["Ti", "Au", "Au", "Au", "Au", "Au", "Au", "Au", "Au", "Au", "Au", "Au", "Au", "Au", "Au", "Au", "Au", "Au", "Au", "Au", "Au", "Au", "Au", "Au"], "cell": [[5.825146, 0.0, 0.0], [2.912573, 5.044724, 0.0], [0.0, 0.0, 14.268635]], "positions": [[0.0, 0.0, 0.0], [1.456286, 2.522362, 0.0], [2.912573, 0.0, 0.0], [4.368859, 2.522362, 0.0], [1.456286, 0.840787, 2.378106], [2.912573, 3.363149, 2.378106], [4.368859, 0.840787, 2.378106], [5.825146, 3.363149, 2.378106], [2.912573, 1.681575, 4.756212], [4.368859, 4.203937, 4.756212], [5.825146, 1.681575, 4.756212], [7.281432, 4.203937, 4.756212], [4.368859, 2.522362, 7.134317], [2.912573, 0.0, 7.134317], [1.456286, 2.522362, 7.134317], [0.0, 0.0, 7.134317], [5.825146, 3.363149, 9.512423], [4.368859, 0.840787, 9.512423], [2.912573, 3.363149, 9.512423], [1.456286, 0.840787, 9.512423], [7.281432, 4.203937, 11.890529], [5.825146, 1.681575, 11.890529], [4.368859, 4.203937, 11.890529], [2.912573, 1.681575, 11.890529]]}, "relaxed_by_dft_angstrom": {"symbols": ["Ti", "Au", "Au", "Au", "Au", "Au", "Au", "Au", "Au", "Au", "Au", "Au", "Au", "Au", "Au", "Au", "Au", "Au", "Au", "Au", "Au", "Au", "Au", "Au"], "cell": [[5.825146, 0.0, 0.0], [2.912573, 5.044724, 0.0], [0.0, 0.0, 14.268635]], "positions": [[-0.0, -0.0, -0.0], [1.456286, 2.522362, -0.0], [2.912573, -0.0, -0.0], [4.368859, 2.522362, -0.0], [1.44, 0.831385, 2.33162], [2.912573, 3.381955, 2.33162], [4.385145, 0.831385, 2.33162], [5.825146, 3.363149, 2.405969], [2.912573, 1.681575, 4.739447], [4.365191, 4.206054, 4.753119], [5.825146, 1.677339, 4.753119], [7.2851, 4.206054, 4.753119], [4.368859, 2.522362, 7.134317], [2.912573, -0.0, 7.134317], [1.456286, 2.522362, 7.134317], [-0.0, -0.0, 7.134317], [5.825146, 3.363149, 9.529188], [4.372527, 0.83867, 9.515516], [2.912573, 3.367385, 9.515516], [1.452618, 0.83867, 9.515516], [7.297718, 4.213339, 11.937015], [5.825146, 1.662769, 11.937015], [4.352573, 4.213339, 11.937015], [2.912573, 1.681575, 11.862666]]}}, {"cell": "close-packed stack, one Ti in layer 1 from a fault", "dft_version": "0.2.0", "k_mesh": [11, 11, 4], "energy_eV": -305265.57028425665, "stress_GPa": [[-0.3018, 0.0217, -0.0122], [0.0217, -0.2767, 0.007], [-0.0122, 0.007, -0.6779]], "total_site_moment_bohr_magnetons": 1.42, "start_made_by": "the ideal lattice", "start_angstrom": {"symbols": ["Ti", "Au", "Au", "Au", "Au", "Au", "Au", "Au", "Au", "Au", "Au", "Au", "Au", "Au", "Au", "Au", "Au", "Au", "Au", "Au", "Au", "Au", "Au", "Au"], "cell": [[5.825146, 0.0, 0.0], [2.912573, 5.044724, 0.0], [-1.456286, 0.840787, 14.268635]], "positions": [[0.0, 0.0, 0.0], [1.456286, 2.522362, 0.0], [2.912573, 0.0, 0.0], [4.368859, 2.522362, 0.0], [1.456286, 0.840787, 2.378106], [2.912573, 3.363149, 2.378106], [4.368859, 0.840787, 2.378106], [5.825146, 3.363149, 2.378106], [2.912573, 1.681575, 4.756212], [4.368859, 4.203937, 4.756212], [5.825146, 1.681575, 4.756212], [7.281432, 4.203937, 4.756212], [4.368859, 2.522362, 7.134317], [5.825146, 5.044724, 7.134317], [1.456286, 2.522362, 7.134317], [2.912573, 5.044724, 7.134317], [5.825146, 3.363149, 9.512423], [4.368859, 0.840787, 9.512423], [2.912573, 3.363149, 9.512423], [1.456286, 0.840787, 9.512423], [1.456286, 4.203937, 11.890529], [0.0, 1.681575, 11.890529], [4.368859, 4.203937, 11.890529], [2.912573, 1.681575, 11.890529]]}, "relaxed_by_dft_angstrom": {"symbols": ["Ti", "Au", "Au", "Au", "Au", "Au", "Au", "Au", "Au", "Au", "Au", "Au", "Au", "Au", "Au", "Au", "Au", "Au", "Au", "Au", "Au", "Au", "Au", "Au"], "cell": [[5.825146, 0.0, 0.0], [2.912573, 5.044724, 0.0], [-1.456286, 0.840787, 14.268635]], "positions": [[-0.003077, 0.001776, -0.000589], [1.459283, 2.520632, 0.006397], [2.910996, 0.005428, 0.008686], [4.36337, 2.521014, 0.008686], [1.437678, 0.830639, 2.346031], [2.912058, 3.384339, 2.346031], [4.385971, 0.830908, 2.347151], [5.822807, 3.3645, 2.396747], [2.911106, 1.682421, 4.749054], [4.367622, 4.204651, 4.761021], [5.826484, 1.68043, 4.751087], [7.283093, 4.20335, 4.751087], [4.371217, 2.520703, 7.131659], [5.827761, 5.043512, 7.131659], [1.455126, 2.523032, 7.132642], [2.910487, 5.045928, 7.129635], [5.831437, 3.359517, 9.515271], [4.369492, 0.840422, 9.512862], [2.9086, 3.358499, 9.505347], [1.458327, 0.846553, 9.505347], [1.45891, 4.2237, 11.927371], [-0.015804, 1.669421, 11.927371], [4.36974, 4.203428, 11.867609], [2.929354, 1.671886, 11.928186]]}}, {"cell": "close-packed stack, one Ti in layer 2 from a fault", "dft_version": "0.2.0", "k_mesh": [11, 11, 4], "energy_eV": -305265.61279574665, "stress_GPa": [[-0.4105, 0.0312, -0.0344], [0.0312, -0.3745, 0.0199], [-0.0344, 0.0199, -0.5968]], "total_site_moment_bohr_magnetons": 1.42, "start_made_by": "the ideal lattice", "start_angstrom": {"symbols": ["Au", "Au", "Au", "Au", "Ti", "Au", "Au", "Au", "Au", "Au", "Au", "Au", "Au", "Au", "Au", "Au", "Au", "Au", "Au", "Au", "Au", "Au", "Au", "Au"], "cell": [[5.825146, 0.0, 0.0], [2.912573, 5.044724, 0.0], [-1.456286, 0.840787, 14.268635]], "positions": [[0.0, 0.0, 0.0], [1.456286, 2.522362, 0.0], [2.912573, 0.0, 0.0], [4.368859, 2.522362, 0.0], [1.456286, 0.840787, 2.378106], [2.912573, 3.363149, 2.378106], [4.368859, 0.840787, 2.378106], [5.825146, 3.363149, 2.378106], [2.912573, 1.681575, 4.756212], [4.368859, 4.203937, 4.756212], [5.825146, 1.681575, 4.756212], [7.281432, 4.203937, 4.756212], [4.368859, 2.522362, 7.134317], [5.825146, 5.044724, 7.134317], [1.456286, 2.522362, 7.134317], [2.912573, 5.044724, 7.134317], [5.825146, 3.363149, 9.512423], [4.368859, 0.840787, 9.512423], [2.912573, 3.363149, 9.512423], [1.456286, 0.840787, 9.512423], [1.456286, 4.203937, 11.890529], [0.0, 1.681575, 11.890529], [4.368859, 4.203937, 11.890529], [2.912573, 1.681575, 11.890529]]}, "relaxed_by_dft_angstrom": {"symbols": ["Au", "Au", "Au", "Au", "Ti", "Au", "Au", "Au", "Au", "Au", "Au", "Au", "Au", "Au", "Au", "Au", "Au", "Au", "Au", "Au", "Au", "Au", "Au", "Au"], "cell": [[5.825146, 0.0, 0.0], [2.912573, 5.044724, 0.0], [-1.456286, 0.840787, 14.268635]], "positions": [[0.014239, 0.009329, 0.057521], [1.455327, 2.505366, 0.057521], [2.894748, 0.010291, 0.054073], [4.371318, 2.520942, -0.026698], [1.454645, 0.841735, 2.382353], [2.911447, 3.363799, 2.388327], [4.366858, 0.841849, 2.388548], [5.823226, 3.364351, 2.388548], [2.894708, 1.672603, 4.712068], [4.367697, 4.223894, 4.712068], [5.840865, 1.672499, 4.713799], [7.276388, 4.206849, 4.787336], [4.367592, 2.523093, 7.116034], [5.821093, 5.047064, 7.135795], [1.45862, 2.517933, 7.12288], [2.917576, 5.044917, 7.12288], [5.827889, 3.358206, 9.499071], [4.374512, 0.840884, 9.499071], [2.912555, 3.36316, 9.507672], [1.453651, 0.842309, 9.50186], [1.451485, 4.206709, 11.893197], [0.00199, 1.680426, 11.899878], [4.377596, 4.205008, 11.886273], [2.916013, 1.673473, 11.886273]]}}, {"cell": "close-packed stack, one Ti in layer 3 from a fault", "dft_version": "0.2.0", "k_mesh": [11, 11, 4], "energy_eV": -305265.6145072009, "stress_GPa": [[-0.3891, 0.0279, -0.0332], [0.0279, -0.3569, 0.0192], [-0.0332, 0.0192, -0.5968]], "total_site_moment_bohr_magnetons": 1.4, "start_made_by": "the ideal lattice", "start_angstrom": {"symbols": ["Au", "Au", "Au", "Au", "Au", "Au", "Au", "Au", "Ti", "Au", "Au", "Au", "Au", "Au", "Au", "Au", "Au", "Au", "Au", "Au", "Au", "Au", "Au", "Au"], "cell": [[5.825146, 0.0, 0.0], [2.912573, 5.044724, 0.0], [-1.456286, 0.840787, 14.268635]], "positions": [[0.0, 0.0, 0.0], [1.456286, 2.522362, 0.0], [2.912573, 0.0, 0.0], [4.368859, 2.522362, 0.0], [1.456286, 0.840787, 2.378106], [2.912573, 3.363149, 2.378106], [4.368859, 0.840787, 2.378106], [5.825146, 3.363149, 2.378106], [2.912573, 1.681575, 4.756212], [4.368859, 4.203937, 4.756212], [5.825146, 1.681575, 4.756212], [7.281432, 4.203937, 4.756212], [4.368859, 2.522362, 7.134317], [5.825146, 5.044724, 7.134317], [1.456286, 2.522362, 7.134317], [2.912573, 5.044724, 7.134317], [5.825146, 3.363149, 9.512423], [4.368859, 0.840787, 9.512423], [2.912573, 3.363149, 9.512423], [1.456286, 0.840787, 9.512423], [1.456286, 4.203937, 11.890529], [0.0, 1.681575, 11.890529], [4.368859, 4.203937, 11.890529], [2.912573, 1.681575, 11.890529]]}, "relaxed_by_dft_angstrom": {"symbols": ["Au", "Au", "Au", "Au", "Au", "Au", "Au", "Au", "Ti", "Au", "Au", "Au", "Au", "Au", "Au", "Au", "Au", "Au", "Au", "Au", "Au", "Au", "Au", "Au"], "cell": [[5.825146, 0.0, 0.0], [2.912573, 5.044724, 0.0], [-1.456286, 0.840787, 14.268635]], "positions": [[-0.000636, 0.000367, 0.024397], [1.460139, 2.520138, 0.004931], [2.910994, 0.005382, 0.015508], [4.363409, 2.521039, 0.015508], [1.471625, 0.850354, 2.43622], [2.911957, 3.345082, 2.43622], [4.351856, 0.850604, 2.434629], [5.827981, 3.361512, 2.361192], [2.91238, 1.681686, 4.758528], [4.368603, 4.204085, 4.759802], [5.824886, 1.681829, 4.759492], [7.281082, 4.204034, 4.759492], [4.352905, 2.512608, 7.083466], [5.825616, 5.063418, 7.083466], [1.473126, 2.51264, 7.085086], [2.908395, 5.047136, 7.158046], [5.824795, 3.363352, 9.485656], [4.364861, 0.843096, 9.5077], [2.914619, 3.358087, 9.492643], [1.461693, 0.841547, 9.492643], [1.458769, 4.20138, 11.881508], [0.003455, 1.680703, 11.881508], [4.368659, 4.204052, 11.881926], [2.910869, 1.682558, 11.886783]]}}], "run_times": ["r²SCAN equation of state in the DFT code (1 atoms): 14 s on 16 vCPUs (Intel Xeon).", "vibrations with the learned potential PET-OMat (108 atoms): 68 s on 16 vCPUs (Intel Xeon).", "search for sites, and vibrations, with the learned potential PET-OMat (108 atoms): 122 s on 16 vCPUs (AMD EPYC).", "r²SCAN relaxation, 3 runs (24 to 108 atoms): 36 to 155 s each on 16 vCPUs (AMD EPYC).", "r²SCAN relaxation, 5 runs (24 to 108 atoms): 57 to 485 s each on 60 vCPUs (AMD EPYC).", "search for states of lower symmetry with the learned potential PET-OMat (24 atoms): 17 s on 16 vCPUs (AMD EPYC)."]}